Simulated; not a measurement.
{"formula": "HfZr3Se8", "space_group": "R-3m", "property": "effective masses", "method": {"name": "r²SCAN+rVV10 without spin–orbit coupling or phonons, as the bare bands' conductivity masses, averaged over each edge's carriers at 300 K", "program": "The DFT code and BoltzTraP2 26.3.1", "known_error": "In our tests against HSE06 with spin–orbit coupling, r²SCAN's mean masses were 8% off for the electrons of 12 semiconductors and 13% off for the holes of nine, which were mostly too light."}, "notes": ["A carrier's mass is the harmonic mean over directions.", "The distance to the next band is the least at one k-point, among the states within 0.1 eV of the edge.", "The remaining notes are on the crystal's structure and ground state.", "With spin–orbit coupling a gap in r²SCAN+rVV10 is usually too narrow, so it needn't be nearer the real one than the gap without."], "caution": "The crystal's structure or ground state is in some doubt; see the notes after the results.", "structure": {"cell": {"a": 7.564, "c": 19.052}, "sites": [["Hf", "3a", 0, 0, 0], ["Zr", "9e", 0.5, 0, 0], ["Se", "6c", 0, 0, 0.251], ["Se", "18h", 0.1653, 0.8347, 0.082]], "relaxed_in": "r²SCAN+rVV10", "starting_structure": "a calculated one from the Alexandria database"}, "values": {"electron_mass_mₑ": 0.51, "electron_masses_by_direction_mₑ": {"in the ab plane": 0.42, "along c": 0.88}, "electron_density_of_states_mass_mₑ": 0.9, "effective_density_of_conduction_states_at_300_K_per_cm3": 2.1e+19, "conduction_bottom_at": "Γ", "distance_to_the_next_conduction_band_eV": 0.02, "hole_mass_mₑ": 0.39, "hole_masses_by_direction_mₑ": {"in the ab plane": 0.29, "along c": 1.4}, "hole_density_of_states_mass_mₑ": 0.97, "effective_density_of_valence_states_at_300_K_per_cm3": 2.4e+19, "valence_top_at": "Γ", "distance_to_the_next_valence_band_eV": 0.0}, "ground_state": {"method": "r²SCAN+rVV10", "program": "dft", "energy_above_hull_meV_per_atom": 10, "magnetic_order": "none"}, "notes_on_the_results": {"notes": ["Two bands meet at the valence top.", "The remaining notes are on the crystal's structure and ground state.", "The crystal's relaxation began in space group C2/m with 12 atoms in the primitive cell, and ended within 0.03 Å of the higher symmetry of space group R-3m.", "At its size, the gap in r²SCAN+rVV10 is typically 20 to 40% too narrow, by our tests, and can be under half the real one."]}, "run_times": {"this_property": ["r²SCAN+rVV10 single point with band energies, 6 runs (12 atoms, 4×4×4 k-mesh): from 9 s (bands at 56 k-points) to 25 s (bands at 281 k-points) on 16 vCPUs (AMD EPYC), summing to 1.9 min.", "BoltzTraP2, band interpolation and Boltzmann transport (12 atoms, 6 bands, 732 irreducible k-points): 27 s on 4 vCPUs (Intel Xeon).", "Together these used 33 vCPU-minutes."]}}